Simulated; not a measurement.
{"formula": "Sr2PaSe4", "space_group": "Pbam", "property": "magnetic ground state among collinear orders", "method": {"name": "r²SCAN+rVV10", "program": "dft", "known_error": "On compounds of Ce, Yb and the actinides in our tests, it told rightly whether a magnet has a net moment or is an antiferromagnet in 29 of 41, and gave moments to 30 of 43 that have no magnetic order. Its competing phases and elements may have used any of our builds. Put on one zero, their energies agreed within 0.13 meV per atom in nine of ten, but about one magnetic run in fifty ended in another state."}, "notes": ["The moments are spins alone, and a site's is that within a sphere whose radius is about 0.4 of its atom's shortest bond.", "The values with spin–orbit coupling rest on a further run, with no atom moved and the spins started along c. All the others leave it out.", "Few compounds of Pa have been made, so a missing competing phase is likelier than usual.", "A partly filled 5f shell has several states in r²SCAN, and a calculation can end in one that is up to 0.1 eV per atom above the lowest, with another gap and another ranking of the magnetic orders.", "The moments on protactinium are the spins alone, without the orbital moment, which opposes the spin and is usually as large or larger. The real moments on protactinium, and their order, may be quite different, or they may vanish.", "r²SCAN puts the filled 5f levels of protactinium too high and the empty ones too low, so the real gap may be much wider than r²SCAN's.", "With spin–orbit coupling a gap in r²SCAN+rVV10 is usually too narrow, so it needn't be nearer the real one than the gap without."], "caution": "Some of these results are doubtful; see the notes after them.", "values": {"magnetic_order": "antiferromagnetic", "kind_of_order_is_decided_in_this_method": true, "net_moment_μB_per_formula_unit": 0.0, "site_moments_μB": {"Pa": [0.98, -0.98]}, "with_spin_orbit": {"sizes_of_spin_moments_μB": {"Pa": 0.9}}, "without_it_on_the_same_k_points": {"sizes_of_spin_moments_μB": {"Pa": 0.98}}, "list_of_orders": [{"order": "the ground state's order (spins opposed in all of the Pa–Pa pairs at 4.34 Å and none at 7.41 Å)", "energy_meV_per_magnetic_atom": -1.7}, {"order": "spins opposed in all of the Pa–Pa pairs at 4.34 Å and half at 7.41 Å", "energy_meV_per_magnetic_atom": -0.8}, {"order": "parallel spins", "energy_meV_per_magnetic_atom": 0}, {"order": "spins opposed in all of the Pa–Pa pairs at 4.34 Å and all at 7.41 Å", "energy_meV_per_magnetic_atom": 0.1}]}, "structure": {"cell": {"a": 7.675, "b": 12.632, "c": 4.383}, "sites": [["Sr", "4g", 0.089, 0.3161, 0], ["Pa", "2b", 0, 0, 0.5], ["Se", "4g", 0.2369, 0.0479, 0], ["Se", "4h", 0.1312, 0.7917, 0.5]], "relaxed_in": "r²SCAN+rVV10", "starting_structure": "a calculated one from the Alexandria database"}, "ground_state": {"method": "r²SCAN+rVV10", "program": "dft", "energy_above_hull_meV_per_atom": 20}, "notes_on_the_results": {"notes": ["By their coarse meshes of k-points, the list's energies can be several meV off.", "Spins are opposed in all of the Pa–Pa pairs at 4.38 Å. The spins form alternating (001) layers, 4.4 Å apart.", "This is the lowest state found from seven collinear starts. The list's distances and energies, per Pa, are from rougher runs with fewer k-points, on the structure relaxed from parallel spins. With the two compared states relaxed and with the full k-points, this state lies 1.9 meV per Pa below parallel spins. The list leaves out further states, from +0.3 up.", "The ground state's band edges weren't searched for again with spin–orbit coupling, so its gap with that may be too wide."]}}